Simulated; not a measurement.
{"formula": "CrTa2Se6", "space_group": "C2/m", "property": "relaxed structure and formation energy", "method": {"name": "r²SCAN+rVV10", "program": "dft", "known_error": "On layered crystals in our tests, it missed measured formation enthalpies by 0.08 eV per atom and volumes by 1.9% on average. Its competing phases and elements may have used one too. Put on one zero, their energies agreed within 0.13 meV per atom in nine of ten, but about one magnetic run in fifty ended in another state."}, "notes": ["A learned potential took the relaxation's first steps, and DFT finished it. No distortion of lower symmetry was looked for, except any that an order of spins or orbitals brings, so the crystal may be unstable against one.", "The values with spin–orbit coupling rest on a further run, with no atom moved and the spins started along c. All the others leave it out.", "The hull is built from a list of measured and predicted phases of these elements, in the same method. Most of those were relaxed by a learned potential and then loosely by DFT, which in a few left the potential's cell as it was.", "In our tests the cohesive energies of 22 transition metals missed by 0.4 eV per atom on average, and a compound carries its elements' errors in proportion.", "The states at the Fermi level are averaged over about 0.1 eV.", "A label such as Se1 counts that element's sites, in the structure's order.", "The formation energy is relative to antiferromagnetic bcc Cr, bcc Ta and trigonal Se.", "Our list of phases has no other structure of this formula, so none was compared.", "Without a U, r²SCAN+rVV10 can turn an insulating sulfide or selenide with moments into a metal, as r²SCAN did GaV₄S₈ in our tests, though most such metals had no gap in HSE06 either.", "r²SCAN+rVV10 can give a metal moments that are too large, or that the real one lacks, and can choose the wrong order."], "caution": "Some of these results are doubtful; see the notes after them.", "structure": {"cell": {"a": 16.171, "b": 3.521, "c": 7.575, "beta": 108.74}, "sites": [["Cr", "2a", 0, 0, 0], ["Ta", "4i", 0.341, 0, 0.6736], ["Se", "4i", 0.1646, 0, 0.082], ["Se", "4i", 0.1677, 0, 0.5831], ["Se", "4i", 0.4962, 0, 0.2376]], "relaxed_in": "r²SCAN+rVV10", "before_relaxation": {"source": "a calculated one from the Alexandria database", "space_group": "C2/m", "cell": {"a": 17.248, "b": 3.525, "c": 8.039, "beta": 114.23}, "sites": [["Cr", "2a", 0, 0, 0], ["Ta", "4i", 0.3432, 0, 0.6795], ["Se", "4i", 0.1586, 0, 0.0851], ["Se", "4i", 0.1725, 0, 0.5715], ["Se", "4i", 0.4988, 0, 0.2262]]}}, "values": {"formation_energy_eV_per_atom": -0.866, "energy_above_hull_meV_per_atom": 10, "cohesive_energy_eV_per_atom": 4.94, "band_gap_eV": 0.0, "states_at_fermi_level_per_eV_per_atom": 0.26, "unenhanced_sommerfeld_coefficient_mJ_per_K2_per_mol_of_atoms": 0.62, "density_g_per_cm3": 7.22, "volume_Å3_per_atom": 22.69, "magnetic_order": "ferromagnetic", "kind_of_order_is_decided_in_this_method": false, "net_moment_μB_per_formula_unit": 2.56, "formation_energy_with_spin_orbit_eV_per_atom": -0.864, "band_gap_with_spin_orbit_eV": 0.0, "states_at_fermi_level_with_spin_orbit_per_eV_per_atom": 0.28, "dimensions_of_bonding": 2, "is_polar": false, "nearest_neighbours_Å": {"Ta–Se": 2.5, "Cr–Se": 2.53}, "neighbours": {"Cr": "6 Se at 2.53 Å [CrSe₆ octahedron, angles 85 to 95°]", "Ta": "6 Se at 2.50 to 2.66 Å [TaSe₆ octahedron, angles 85 to 95°]", "Se1": "1 Cr at 2.53 Å and 2 Ta at 2.58 Å", "Se2": "3 Ta (2 at 2.59 and 1 at 2.66 Å)", "Se3": "1 Ta at 2.50 Å and 2 Cr at 2.53 Å"}, "shortest_distances_of_other_pairs_Å": {"Cr–Ta": 3.43, "Cr–Cr": 3.52, "Ta–Ta": 3.52}, "lowest_mixture_of_other_formulas": [{"formula": "CrTaSe4", "space_group": "P2/m", "share_of_atoms": 0.667, "formation_energy_eV_per_atom": -0.846, "structure_is_from": "Alexandria"}, {"formula": "TaSe2", "space_group": "P6_3/mmc", "share_of_atoms": 0.333, "formation_energy_eV_per_atom": -0.938, "structure_is_from": "the Materials Project"}], "energy_above_that_mixture_meV_per_atom": 10}, "notes_on_the_results": {"notes": ["Through its 6 Se, Cr shares edges with 2 Cr and 4 Ta. Through its 6 Se, Ta shares edges with 2 Cr and 4 Ta.", "The strongest bonds, judged by their lengths, form layers, and the shortest contact between those is Se–Se at 3.78 Å.", "The magnetic order is undecided, since the lowest states are too close to rank with confidence.", "Its electrons could fill whole bands, but these overlap the next by at least 1.36 eV."]}, "run_times": {"relaxation_and_ground_state": ["The learned potential PET-OMat, first guess at the structure, which DFT may not use (9 atoms): 12 s on 4 vCPUs (AMD EPYC).", "r²SCAN+rVV10 single point (9 atoms, 60 k-points, spin-polarised): 18 s on 4 vCPUs (AMD EPYC).", "r²SCAN+rVV10 single point, 21 runs (light settings): from 10 s (9 atoms, 240 k-points) to 71 s (36 atoms, 72 k-points, spin-polarised) on 16 vCPUs (AMD EPYC), summing to 9.1 min.", "r²SCAN+rVV10 relaxation, 7 runs (spin-polarised): from 20 s (9 atoms, 192 k-points, 2 steps) to 4.7 min (36 atoms, 160 k-points, 6 steps) on 16 vCPUs (AMD EPYC), summing to 11 min.", "r²SCAN+rVV10 single point with band energies (9 atoms, 640 k-points, bands at 344 k-points, spin-polarised): 48 s on 16 vCPUs (AMD EPYC).", "r²SCAN+rVV10 single point with density of states (9 atoms, 96 k-points, 768-point k-mesh for the density of states, spin-polarised): 20 s on 16 vCPUs (AMD EPYC).", "r²SCAN+rVV10+SOC single point with density of states (9 atoms, 96 k-points, 768-point k-mesh for the density of states): 4.0 min on 16 vCPUs (AMD EPYC).", "Together these used 6.8 vCPU-hours."]}}